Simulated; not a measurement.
{"formula": "Cu2InGaTe2Se2", "space_group": "C2", "property": "point defect", "of": {"defect": "Pr on In's site"}, "method": {"name": "HSE06 supercell at one k-point, with the atoms held where r²SCAN+rVV10 left them after a search in PBEsol, and corrected for its size, with the 4f electrons of Pr held in the core, as many as Pr³⁺ has", "program": "VASP 6.6.1, with our DFT code for the band gap and the permittivities, and pydefect 0.10.1 for the correction", "known_error": "This sort of defect wasn't checked systematically, but donors' levels deeper than 0.1 eV were 0.3 eV from measured ones on average, and anion vacancies' 0.5 eV; any level at which the 4f shell of Pr gains or loses an electron is missing, and so is any charge that needs one."}, "notes": ["An electron that might trap itself beside it wasn't sought. Only the nearest neighbours are listed, so longer bonds may be left out.", "The remaining notes are on the crystal's structure and ground state.", "r²SCAN+rVV10 puts Cu's and Ag's filled d levels too high, so such a compound's gap is typically 0.6 to 1.1 eV too narrow, and can close.", "With spin–orbit coupling a gap in r²SCAN+rVV10 is usually too narrow, so it needn't be nearer the real one than the gap without."], "caution": "Some of these results are doubtful; see the notes after them.", "structure": {"cell": {"a": 8.336, "b": 11.744, "c": 5.893, "beta": 134.89}, "sites": [["Cu", "2a", 0, 0, 0], ["Cu", "2b", 0, 0.2748, 0.5], ["In", "2a", 0, 0.5055, 0], ["Ga", "2b", 0, 0.769, 0.5], ["Te", "4c", 0.2236, 0.1433, 0.9858], ["Se", "4c", 0.2354, 0.8826, 0.4725]], "relaxed_in": "r²SCAN+rVV10", "starting_structure": "a calculated one from the Materials Project"}, "values": {"host_band_gap_eV": 0.97, "stable_charges": [0], "transition_levels": []}, "ground_state": {"method": "r²SCAN+rVV10", "program": "our DFT code", "energy_above_hull_meV_per_atom": 34, "magnetic_order": "none"}, "notes_on_the_results": {"notes": ["Charges from +2 to −2 were calculated, in a supercell of 48 atoms whose images lie 11.0 Å apart. There, at one mean-value k-point, away from Γ, VASP relaxed 16 defect structures with PBEsol, and then, with r²SCAN+rVV10, the best at each charge that the defect held. A relaxation stops, often at its first step in the second functional, once it is predicted to gain under 4 meV more in the first or 8 meV in the second, and that gain is counted. One that runs out of steps may have up to 50 meV left. The size correction (after Kumagai and Oba) uses a static permittivity of 12.0 to 12.6 by axis, from our DFT code's perturbation theory with r²SCAN. That functional gives this crystal a direct gap of only 0.38 eV, so the permittivity is a rough one, from a coarse k-mesh that avoids the points of high symmetry.", "VASP then ran HSE06 on two of the defect's structures and on the perfect cell, with the atoms held. Those are the states that were stable in r²SCAN or might become so, and the hybrid hasn't tested any other charge. The valence-band top is the perfect cell's highest level, moved by r²SCAN's step from its k-point to the true top, and the gap of 1.0 eV is HSE06's by our DFT code. These values leave out spin–orbit coupling, which narrows the ground state's gap by 0.11 eV.", "The defect is neutral at every Fermi level, with no level found in the gap. No positive state was found to be stable in the gap. No negative state was found to be stable in the gap.", "Counting from the valence-band top, the study from r²SCAN+rVV10's energies, in the same gap, has no level in the gap.", "At a charge of 0, it has 2 Se at 2.85 Å, 2 Te at 2.98 to 3.29 Å and 2 Cu at 3.25 to 3.29 Å, where In had 2 Se at 2.63 Å and 2 Te at 2.77 Å, and lies 1.0 Å off the site.", "At a charge of −2 at least one starting structure didn't settle, or rearranged the whole cell, and is left out. The 4f electrons of Pr are held in the core, so any band edge, level or trapping that they would bring is left out."]}, "run_times": {"this_property": ["Our DFT code, r²SCAN single point, 2 runs (8 atoms): 21 s (48 k-points) and 23 s (200 k-points) on 4 vCPUs.", "Our DFT code, r²SCAN single point with band energies (8 atoms, 128 k-points, bands at 180 k-points): 18 s on 16 vCPUs (AMD EPYC).", "Our DFT code, r²SCAN single point with band energies, 2 runs (8 atoms): 15 s (128 k-points, bands at 5 k-points) and 19 s (112 k-points, bands at 4 k-points) on 4 vCPUs.", "Our DFT code, HSE06 single point with band energies (8 atoms, 75 k-points, bands at 2 k-points): 2.3 min on 16 vCPUs (AMD EPYC).", "Our DFT code, HSE06 single point (8 atoms, 75 k-points): 77 s on 16 vCPUs (AMD EPYC).", "Our DFT code, r²SCAN DFPT permittivity and Born charges with their ground state (8 atoms, 45 k-points): 8.3 min on 4 vCPUs (Intel Xeon 6975P-C).", "Our DFT code, r²SCAN DFPT Γ-point phonons with their ground state (8 atoms, 45 k-points): 45 min on 4 vCPUs (Intel Xeon 6975P-C).", "pydefect, finite-size charge corrections, 16 runs: 2 to 3 s each on 4 vCPUs, summing to 36 s.", "Its runs, timed or not, include those on the perfect crystal, and the semilocal search for the defect's structures."]}}